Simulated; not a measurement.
{"formula": "Ca2Ag4Zn3Ga", "space_group": "P-4m2", "property": "Bader charges", "method": {"name": "r²SCAN, with Bader's analysis of the density", "program": "our DFT code", "known_error": "In our tests on over 100 crystals, our DFT code's and VASP's mean charges of an element differed by 0.01 e in the median, and by about 0.3 e at most, in perchlorates, where our DFT code's match a calculation with all the electrons."}, "notes": ["Sites are numbered by element in the order of the structure's list, and are given only where an element's atoms differ by 0.05 e or more.", "A Bader charge is not an oxidation state: in a salt it's usually smaller, and in an alloy it also counts how the atoms share the space.", "Our own script averages the atoms' charges, and gives any maximum of the density on a bond between two like atoms of a non-metal or metalloid to those atoms.", "Electrons between the atoms, as in an electride, count as an atom's unless the density has a maximum there."], "structure": {"cell": {"a": 4.244, "c": 11.267}, "sites": [["Ca", "2g", 0, 0.5, 0.2543], ["Ag", "1a", 0, 0, 0], ["Ag", "1b", 0.5, 0.5, 0], ["Ag", "2g", 0, 0.5, 0.6388], ["Zn", "1c", 0.5, 0.5, 0.5], ["Zn", "2g", 0, 0.5, 0.8641], ["Ga", "1d", 0, 0, 0.5]], "relaxed_in": "r²SCAN", "starting_structure": "a calculated one from the Alexandria database"}, "values": {"mean_charges_e": {"Ca": 1.44, "Ag": -0.66, "Zn": -0.06, "Ga": -0.02}, "charges_of_unlike_sites_e": {"Ag1": -0.47, "Ag2": -0.46, "Ag3": -0.86, "Zn1": 0.05, "Zn2": -0.12}, "mean_basin_volumes_Å3": {"Ca": 15.0, "Ag": 24.3, "Zn": 18.6, "Ga": 19.8}}, "ground_state": {"method": "r²SCAN", "program": "our DFT code", "energy_above_hull_meV_per_atom": 75, "magnetic_order": "none"}, "run_times": {"this_property": ["Our DFT code, r²SCAN single point with Bader charges (10 atoms, 432 k-points): 39 s on 4 vCPUs (AMD EPYC)."]}}